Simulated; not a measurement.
{"formula": "SrPd(PO4)2", "space_group": "C2/c", "property": "lattice thermal conductivity", "of": {"temperature_K": 600}, "method": {"name": "the phonons' Boltzmann equation with three-phonon, four-phonon and isotope scattering, and wave-like tunnelling between branches, on forces from r²SCAN", "program": "The DFT code, phono3py 4.13 and FourPhonon 1.3, with our own scripts for the force constants", "known_error": "In our test of r²SCAN near 300 K on 7 crystals with such strongly damped phonons, it was typically a factor of 1.4 from the measured value, and mostly too low."}, "notes": ["The crystal is taken as perfectly ordered, and any mixing of its elements on one kind of site, as in a solid solution, would usually lower the conductivity, and greatly if their masses differ widely.", "The conductivity is a mean over directions, for the perfect lattice as it is at 0 K, whether or not that survives to this temperature.", "The force constants were fitted to the forces in 70 randomly displaced supercells, with Born charges found by perturbation theory with r²SCAN.", "The strongest bonds set the cubic forces' share, which says little of a loosely held atom.", "The carriers' medians are weighted by the heat that each mode carries, and that of the free path needn't be the product of the other two. These medians follow whichever modes still carry the heat, so more scattering can raise them.", "Branches are counted from the lowest at each wavevector.", "The phonons' mesh has 270 wavevectors, and a listed mode's share of the heat is that of all its equivalent wavevectors together. The modes nearest Γ also stand for the longer waves that the mesh misses, so their shares, and those of the lowest frequencies, depend on the mesh. The four-phonon rates are sampled at random, so the lifetime and share of a mode that is scattered mostly that way can be far off.", "Tunnelling between branches is in the conductivity, and is left out of the shares of the heat and of the medians.", "An element's sites are numbered in the order in which the structure lists them.", "Wavevectors q are in the reciprocal axes of the conventional cell.", "The remaining notes are on the crystal's structure and ground state.", "In our tests on compounds of Rh, Ir, Pd, Pt or Au with oxygen or a halogen, the gap in r²SCAN was typically 30 to 50% narrower than HSE06's, which may itself be too wide."], "caution": "Some of these results are doubtful; see the notes after them.", "values": {"conductivity_W_per_m_K": 1.9, "conductivity_by_axis_W_per_m_K": {"a": 1.4, "b": 2.5, "c": 1.7}, "principal_conductivities_W_per_m_K": [1.4, 1.8, 2.5], "isotopically_pure_conductivity_W_per_m_K": 1.9, "conductivity_in_100_nm_grains_W_per_m_K": 1.7, "conductivity_by_axis_within_one_100_nm_grain_W_per_m_K": {"a": 1.2, "b": 2.3, "c": 1.5}, "frequency_below_which_heat_is_carried_in_100_nm_grains_cm-1": {"50%": 69, "90%": 552}, "percent_of_heat_by_the_lowest_three_branches_in_100_nm_grains": 58, "lattice_thermal_diffusivity_mm2_per_s": 0.67, "isochoric_heat_capacity_MJ_per_m3_K": 2.84, "heat_carriers": {"median_free_path_nm": 9.2, "median_speed_km_per_s": 2.9, "median_lifetime_ps": 3.0, "percent_of_heat_capacity_that_carries_half_the_heat": 0.6}, "frequency_below_which_heat_is_carried_cm-1": {"50%": 62, "90%": 456}, "percent_of_heat_by_frequency_cm-1": {"0 to 100": 67, "100 to 200": 11, "200 to 300": 7, "300 to 400": 3, "400 to 500": 2, "500 to 600": 2, "600 to 700": 1, "700 to 800": 0, "800 to 900": 1, "900 to 1000": 2, "over 1000": 3}, "percent_of_heat_by_branch": {"1": 22, "2": 23, "3": 19, "4": 1, "5": 2, "6": 2, "7 to 72": 31}, "modes_that_carry_the_most_heat": [{"branch": 3, "at": "q = (1/3, 0, 0)", "equivalent_wavevectors": 2, "frequency_cm-1": 41, "speed_km_per_s": 5.3, "lifetime_ps": 12, "percent_of_heat": 4.2}, {"branch": 2, "at": "q = (0, 0, 1/5)", "equivalent_wavevectors": 2, "frequency_cm-1": 33, "speed_km_per_s": 3.5, "lifetime_ps": 22, "percent_of_heat": 4.0}, {"branch": 3, "at": "q = (0, 1/9, 0)", "equivalent_wavevectors": 2, "frequency_cm-1": 49, "speed_km_per_s": 6.7, "lifetime_ps": 5.8, "percent_of_heat": 3.3}, {"branch": 3, "at": "q = (1/3, 1/9, −1/5)", "equivalent_wavevectors": 4, "frequency_cm-1": 63, "speed_km_per_s": 5.4, "lifetime_ps": 4.0, "percent_of_heat": 2.8}, {"branch": 1, "at": "q = (0, 1/9, 0)", "equivalent_wavevectors": 2, "frequency_cm-1": 21, "speed_km_per_s": 3.0, "lifetime_ps": 22, "percent_of_heat": 2.4}, {"branch": 2, "at": "q = (0, 1/9, 0)", "equivalent_wavevectors": 2, "frequency_cm-1": 31, "speed_km_per_s": 4.1, "lifetime_ps": 10, "percent_of_heat": 2.2}, {"branch": 3, "at": "q = (0, 1/9, 1/5)", "equivalent_wavevectors": 4, "frequency_cm-1": 73, "speed_km_per_s": 5.4, "lifetime_ps": 3.0, "percent_of_heat": 2.1}, {"branch": 1, "at": "q = (1/3, 1/9, 0)", "equivalent_wavevectors": 4, "frequency_cm-1": 31, "speed_km_per_s": 3.0, "lifetime_ps": 10, "percent_of_heat": 2.1}], "heat_capacity_weighted_anharmonic_linewidth_percent_of_frequency": 4.8, "cubic_forces_at_classical_thermal_displacements_percent_of_harmonic": 20, "four_phonon_percent_of_heat_carrying_phonons_scattering": 19, "tunnelling_percent_of_conductivity": 30}, "structure": {"cell": {"a": 16.363, "b": 5.175, "c": 7.976, "beta": 115.53}, "sites": [["Sr", "4e", 0, 0.685, 0.25], ["Pd", "4c", 0.25, 0.25, 0], ["P", "8f", 0.1473, 0.2401, 0.2645], ["O", "8f", 0.0548, 0.2784, 0.1062], ["O", "8f", 0.1429, 0.022, 0.8601], ["O", "8f", 0.1603, 0.4607, 0.4089], ["O", "8f", 0.2305, 0.2344, 0.2252]], "relaxed_in": "r²SCAN", "starting_structure": "a guess, made by putting other elements into another crystal's structure, and relaxing or resizing it with learned potentials"}, "ground_state": {"method": "r²SCAN", "program": "dft", "energy_above_hull_meV_per_atom": 4, "magnetic_order": "none"}, "notes_on_the_results": {"notes": ["The direction of the lowest principal value lies 6° from a.", "The conductivity would be 19% higher without four-phonon scattering, and unchanged in the relaxation-time approximation.", "Our own correction for the longest sound waves, which phono3py's mesh samples poorly, gives 12% of the conductivity.", "The grains' walls are taken to scatter every phonon. The conductivity in grains includes 0.57 W/(m K) of tunnelling, which was calculated again with the walls' scattering added to the modes' widths. The values by axis within one grain include tunnelling.", "Tunnelling isn't calculated again for the mean values without four-phonon scattering and with one isotope of each element, but is held at 0.57 W/(m K).", "By the fitted force constants, the lowest optical mode at Γ is 74 cm⁻¹, moving the atoms mostly along b, with 73% of its kinetic energy on Sr and 25% on O (11% on O3); and the lowest mode of the waves that double the cell, at the zone-boundary point q = (1, 0, 0), is 56 cm⁻¹, moving the atoms mostly along c, with 41% of its kinetic energy on Pd, 38% on O (12% on O4 and 11% on O2) and 19% on P. A mode can be low because its atoms are heavy, so these shares needn't show which atom is held most loosely.", "At 600 K its phonons are strongly damped. Heat then also shifts their frequencies, which is left out, and can change the value by a third or more.", "A separate calculation of its harmonic spectrum, by frozen waves, found no imaginary mode at its own wavevectors."]}, "run_times": {"this_property": ["Drawing of randomly displaced supercells: 3 s on 4 vCPUs (AMD EPYC).", "r²SCAN single point, 74 runs: from 7 s (72 atoms, 2×2×2 k-mesh) to 34 s (120 atoms, 2×2×2 k-mesh) on 16 vCPUs (AMD EPYC), summing to 21 min.", "r²SCAN DFPT permittivity and Born charges with their ground state (24 atoms, 48 k-points, further k-points of its own for the field's response): 27 s on 16 vCPUs (AMD EPYC).", "phono3py and FourPhonon, phonon Boltzmann transport with three-phonon scattering and randomly sampled four-phonon processes, after a fit of force constants to given forces (24 atoms, 270 three-phonon q-points): 7.5 min on 16 vCPUs (AMD EPYC).", "Together these used 7.8 vCPU-hours."]}}